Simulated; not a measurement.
{"step": "CH2CH* → CH2* + CH*", "face": "Al₃Sc(111)", "about": "Part of a network of reactions for the thermal atomic layer deposition of Al3Sc on itself. The slab was cut from the crystal at rev-vdW-DF2's lattice (a = 4.094 Å), and is 7.3 Å thick, with its lowest 50% of atoms held and Al and Sc outermost. In rev-vdW-DF2 it had the lowest surface energy of 9 endings of 5 low-index faces that aren't polar, each in its smallest cell, at chemical potentials midway between those of the film's equilibria with its two neighbouring solids. In rev-vdW-DF2's tests of this slab with Cl, CO and an adatom, a finer k-mesh than the energies' moved an energy of adsorption by up to 0.03 eV (2.3%), a wider cell (where the site was the same) by 0.04 eV (2.8%), and more held layers by 0.11 eV (7.6%), where the percentages are of those energies' mean size.", "method": "Plane-wave PAW DFT in our DFT code. rev-vdW-DF2 made the structures and vibrations, from starts that learned potentials proposed, and r²SCAN+rVV10, optB88-vdW and RPBE are single points on those structures. optB88-vdW is close kin to rev-vdW-DF2, so their agreement shows little, and RPBE has no dispersion, so it binds large fragments too weakly. A star marks what is adsorbed. Each fragment is alone in its cell on a clean face, where a film that grows is crowded and rough. Energies are electronic, with no zero-point energy unless they say so. The slab is Al48Sc16, with its lowest 32 atoms held, in a cell of 1.16 nm² by 22.5 Å, with a dipole correction. Its k-mesh is 2×2 shifted for structures and 3×3 shifted for energies, which are extrapolated from a Gaussian smearing of 0.2 eV. Each energy had a search for lower electronic states. rev-vdW-DF2's also tested for a magnet, and the other methods have spin only where it found one. Wavenumbers are with the slab held still, so by the reduced mass the stretch of a bond to one of its atoms is too low, by up to about half where that atom is much the lighter. Reactants and products are each at their lowest found, and apart, from runs that aren't among those timed here. Atoms count as bonded within 1.22 times the sum of their covalent radii plus 0.1 Å, and hollows of different stacking aren't told apart.", "search": "The learned potential PET-MAD began 18 scans and 40 guesses with the bonds half made, and refined the lowest, which it also tried at 24 other places. Another learned potential climbed from 32 copies of the lowest tops. DFT tried 4 of the lowest paths, and a lower one may exist. Moves between sites and conformers are taken to be faster than the step. One calculator jumped between all these structures, which is the likely cause of any warning on its trajectory's energy.", "known_errors": ["Against 15 barriers of small molecules on Ru, Rh, Ir and NiAl, derived from measurements (three are those of functionals that match molecular beams, one of them RPBE), the mean absolute error was 0.41 eV (46% of the mean size) in rev-vdW-DF2, 0.50 (55%) in r²SCAN+rVV10, 0.35 (39%) in optB88-vdW and 0.16 (18%) in RPBE. On average rev-vdW-DF2 put the 7 from the gas 0.56 eV (77%) too low, the 5 splittings on the surface 0.29 eV (31%) too low and the 3 recombinations 0.28 eV (22%) too high. In rev-vdW-DF2, 29 differences between them of over 0.2 eV (0.87 on average) were 58% off, and 86% had the right sign. So rev-vdW-DF2 missed our pass mark (0.2 eV and 25%, with differences under 50% off and 85% right in sign). RPBE met it. Trends between faces are barely tested. No measured case had a halogen, a precursor or a large ligand, or was on Mo or a silicide.", "A random 162 steps were searched again on PET-MAD alone, about three times as hard and from another seed. In rev-vdW-DF2 its top was over 0.1 eV lower (about 14% of a typical barrier) in 24, and that much higher in 11. Only 10 of the lower ones were converged saddles that lead to the products, and those were at most 0.5 eV lower.", "As a test of the program alone, VASP made r²SCAN+rVV10 single points on the same structures for 1099 steps of smaller fragments without spin. Its barriers differed from our DFT code's by a mean 0.004 eV (0.6% of their mean size), and by at most 0.03."], "outcome": "The top is a saddle that was converged on DFT's forces, with a negative curvature along its mode. DFT relaxations from its two sides gave the structures before and after it. Those could stop at 0.05 eV/Å, so either may be a shelf and no true minimum.", "top_above_the_reactants_eV": {"rev-vdW-DF2": 0.97, "r²SCAN+rVV10": 0.95, "optB88-vdW": 0.93, "RPBE": 0.98, "range": "0.05 eV, 5% of their mean size (0.04 eV without RPBE)"}, "reaction_energy_eV": {"rev-vdW-DF2": -0.3, "r²SCAN+rVV10": -0.48, "optB88-vdW": -0.39, "RPBE": -0.21, "range": "0.27 eV, 78% of their mean size (0.18 eV without RPBE)", "signs": "agree"}, "rates": {"about": "By transition-state theory, at kT/h over the highest in free energy of the top and the two sides, with no tunnelling, diffusion or count of equivalent paths. Where two fragments meet, a constant is per site, and is to be multiplied by both coverages. The adsorbate's atoms vibrate harmonically on a rigid slab, with imaginary modes and those under 50 cm⁻¹ raised to that, which understates the entropy of what is loosely bound.", "°C": [200, 300, 400], "forward": {"rev-vdW-DF2_zero_point_change_to_the_top_eV": -0.08, "rev-vdW-DF2_prefactor_over_the_top_at_300_°C_per_s": "7.5e+12", "log10_rate_constant_per_s": {"rev-vdW-DF2": [3.4, 5.1, 6.3], "r²SCAN+rVV10": [3.5, 5.2, 6.4], "optB88-vdW": [3.7, 5.4, 6.6], "RPBE": [3.2, 5.0, 6.2], "range": [0.5, 0.4, 0.4], "range_without_RPBE": [0.3, 0.3, 0.3]}}, "backward": {"rev-vdW-DF2_zero_point_change_to_the_top_eV": -0.02, "rev-vdW-DF2_prefactor_over_the_top_at_300_°C_per_s": "8.1e+12", "log10_rate_constant_per_s": {"rev-vdW-DF2": [-0.4, 1.9, 3.6], "r²SCAN+rVV10": [-2.2, 0.5, 2.4], "optB88-vdW": [-1.1, 1.4, 3.1], "RPBE": [0.4, 2.6, 4.2], "range": [2.6, 2.1, 1.8], "range_without_RPBE": [1.8, 1.4, 1.2]}}}, "in_rev-vdW-DF2": {"apart": {"CH2CH*": "C to 2 Al and 1 Sc; C to 1 Al and 1 Sc", "CH2*": "C to 2 Al and 1 Sc; H to 1 Sc", "CH*": "C to 3 Al and 1 Sc"}, "along_the_path": {"before": {"eV_against_the_top_on_the_structures_mesh": -0.77, "parting_C1–C3_Å": 1.56, "bonded": "C to 2 Al and 1 Sc; C to 2 Al"}, "top": {"eV_against_the_top_on_the_structures_mesh": 0.0, "parting_C1–C3_Å": 2.2, "bonded": "C to 2 Al and 1 Sc (×2)"}, "after": {"eV_against_the_top_on_the_structures_mesh": -0.88, "parting_C1–C3_Å": 3.07, "bonded": "C to 2 Al and 1 Sc (×2); H to 1 Sc"}}, "at_the_top": {"bonds_to_the_slab_Å": {"C1–Al(s)": [2.01, 2.01], "C1–Sc(s)": [2.28], "C3–Al(s)": [2.13, 2.16], "C3–Sc(s)": [2.42]}, "own_bonds_Å": {"C1–H2": 1.1, "C3–H4": 1.12, "C3–H5": 1.1}, "bader_charge_e": -2.51, "bader_charges_e": {"C1": -1.52, "H2": 0.04, "C3": -1.08, "H4": 0.0, "H5": 0.05}, "work_function_eV": {"clean": 4.43, "with_it": 4.18}, "d_band_centre_of_the_bonded_atoms_when_clean_eV": 1.95, "largest_move_of_a_slab_atom_Å": 0.23, "wavenumbers_cm-1": "479i 269 317 380 433 446 467 604 721 764 859 1313 2793 2969 2976", "structure_Å": "C1 0.00 0.00 1.11; H2 0.02 0.24 2.19; C3 1.02 -1.94 1.27; H4 1.87 -2.01 1.99; H5 0.14 -2.13 1.91; Sc(s) -0.03 1.94 -0.09; Al(s) -1.61 -0.52 0.04; Al(s) 1.55 -0.37 -0.11; Sc(s) 2.74 -2.93 -0.10; Al(s) -0.10 -3.11 -0.12"}}, "run_times": ["a search for a fragment's poses with the learned potential PET-MAD (69 atoms): 142 s on 16 vCPUs (AMD EPYC).", "a search for a step's saddles with the learned potential PET-MAD (69 atoms): 842 s on 16 vCPUs (AMD EPYC).", "rev-vdW-DF2 search for a saddle and its ends in our DFT code, with the learned potential PET-MAD choosing the steps, 2 runs (69 atoms): 243 to 459 s each on 16 vCPUs (AMD EPYC).", "rev-vdW-DF2 relaxation of a slab in our DFT code (64 atoms): 17 s on 16 vCPUs (AMD EPYC).", "rev-vdW-DF2 single point on a slab in our DFT code, with a search for lower electronic states, 3 runs (64 to 69 atoms): 12 to 172 s each on 16 vCPUs (AMD EPYC).", "r²SCAN+rVV10 single point on a slab in our DFT code, with a search for lower electronic states, 2 runs (64 to 69 atoms): 69 to 78 s each on 16 vCPUs (AMD EPYC).", "optB88-vdW single point on a slab in our DFT code, with a search for lower electronic states, 2 runs (64 to 69 atoms): 29 to 32 s each on 16 vCPUs (AMD EPYC).", "RPBE single point on a slab in our DFT code, with a search for lower electronic states, 2 runs (64 to 69 atoms): 22 to 25 s each on 16 vCPUs (AMD EPYC).", "searches for saddles and their ends with a learned potential, and not DFT (69 atoms): 12 s on one shared H100.", "rev-vdW-DF2 force constants of an adsorbate by finite differences in our DFT code (69 atoms): 337 s on 16 vCPUs (AMD EPYC)."]}